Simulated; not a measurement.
{"formula": "C3H5N7O5", "space_group": "P2_1", "property": "band gap", "method": {"name": "HSE06, without phonons or spin–orbit coupling, but for the values that name the coupling", "program": "dft", "known_error": "In our tests on crystals of molecules or rare-gas atoms, HSE06's gap was 2 to 4.6 eV narrower than our G₀W₀'s and 3.8 narrower than one measured band gap, though 0.3 above one edge of absorption."}, "notes": ["HSE06's band edges were sought on its k-mesh, at points where the ground state's bands lie at or near their edges, and where its own levels pointed to a narrower gap. So a place that symmetry doesn't fix is usually taken from those bands, and is only rough.", "Coordinates of k are in the reciprocal axes of the conventional cell."], "values": {"band_gap_eV": 4.64, "gap_type": "indirect", "valence_top_at": "Γ", "conduction_bottom_at": "near k = (0, 0.45, 0.5)", "least_direct_gap_eV": 4.67, "least_direct_gap_at": "near k = (0, 0.43, 0.5)", "band_gap_with_spin_orbit_eV": 4.64}, "structure": {"cell": {"a": 7.427, "b": 4.969, "c": 10.278, "beta": 95.83}, "sites": [["C", "2a", 0.1167, 0, 0.1642], ["C", "2a", 0.2753, 0.2248, 0.0362], ["C", "2a", 0.3448, 0.6037, 0.6884], ["H", "2a", 0.0515, 0.9449, 0.2494], ["H", "2a", 0.2449, 0.3783, 0.2234], ["H", "2a", 0.2418, 0.921, 0.8912], ["H", "2a", 0.3085, 0.7183, 0.489], ["H", "2a", 0.3537, 0.3767, 0.9931], ["O", "2a", 0.1023, 0.039, 0.6885], ["O", "2a", 0.12, 0.0843, 0.4796], ["O", "2a", 0.3114, 0.6369, 0.8011], ["O", "2a", 0.3407, 0.6057, 0.3351], ["O", "2a", 0.4976, 0.1832, 0.8246], ["N", "2a", 0.1183, 0.8527, 0.0589], ["N", "2a", 0.1586, 0.973, 0.5851], ["N", "2a", 0.2138, 0.2297, 0.1537], ["N", "2a", 0.2175, 0.9979, 0.9807], ["N", "2a", 0.2742, 0.7617, 0.582], ["N", "2a", 0.4593, 0.4254, 0.6357], ["N", "2a", 0.4638, 0.7385, 0.2864]], "relaxed_in": "r²SCAN+rVV10", "starting_structure": "a measured one from the Crystallography Open Database"}, "ground_state": {"method": "r²SCAN+rVV10", "program": "dft", "energy_above_hull_meV_per_atom": 502, "band_gap_eV": 3.44, "magnetic_order": "none"}, "notes_on_the_results": {"notes": ["Spin–orbit coupling doesn't change the gap in r²SCAN on this structure, and so is taken not to change HSE06's."]}, "run_times": {"this_property": ["HSE06 single point with band energies (40 atoms, 18 k-points, bands at 11 k-points): 68 s on 16 vCPUs (Intel Xeon).", "r²SCAN single point (40 atoms, 24 k-points): 28 s on 4 vCPUs (Intel Xeon).", "r²SCAN single point (40 atoms, 100 k-points): 21 s on 16 vCPUs (Intel Xeon).", "r²SCAN single point with band energies, 3 runs (40 atoms, 24 k-points): from 11 s (bands at 10 k-points) to 34 s (bands at 76 k-points) on 16 vCPUs, summing to 57 s.", "r²SCAN+SOC single point with band energies (40 atoms, 24 k-points, with a search for the band edges over many further k-points): 3.7 min on 16 vCPUs (Intel Xeon).", "Together these used 1.7 vCPU-hours.", "Of these, the runs added for a study of the band edges with spin–orbit coupling (methods run: r²SCAN, r²SCAN+SOC) used 82 vCPU-minutes.", "A calculation may also rest on runs that weren't added for it."]}}